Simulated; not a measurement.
{"formula": "Nb3CrRu2", "space_group": "Cmmm", "property": "orbital make-up of the electronic states", "method": {"name": "r²SCAN, with Löwdin's projections of the states", "program": "our DFT code", "known_error": "In our tests on 61 crystals, our DFT code and VASP agreed within 0.05 eV on a centre and 1 point on a share nine times in ten, but another choice of orbitals often changes a share by 10 to 60% of itself, and typically moves a centre by 0.1 eV, or by 0.3 for an early metal's d and 0.7 for a metal's p."}, "notes": ["Our DFT code projects the states on free atoms' orbitals, made orthogonal by Löwdin's method, and our own script averages over energy, so counts and shares are approximate.", "A shell's centre is the mean energy of the middle 80% of its filled states, over all its element's atoms, and its marks are the means around their 10% and 90% points. Its count includes its share of the bonds, so a formally empty shell has one too.", "Energies are from the Fermi level, and states are counted down to −12 eV, or −17 for Nb 4d and Cr 3d. A shell may have gaps between its marks, so its centre is a mean and needn't be a level. Weight in a distant band can pull a mark far out, and the centre too.", "Densities of states are of both spins, and are converged to about 5%, except beside narrow peaks and in dips. Those at the Fermi level are averaged over about 0.1 eV, so beside a steep edge they take in its tail.", "The rest of the states lies in shells that aren't named, such as most elements' outer s, or in no orbital, as between the atoms. Most metals' empty p shells aren't projected on, so their neighbours' counts and shares take in part of that weight.", "The remaining notes are on the crystal's structure and ground state.", "r²SCAN puts the magnetic metals Cr, Fe and Co too low in energy beside many of their compounds, so one that has been made can seem unstable, most of all where that element is among its competing phases."], "values": {"filled_shells": {"Nb 4d": {"electrons_per_atom": 4.1, "centre_eV": -3.16, "lower_mark_eV": -5.0, "upper_mark_eV": -1.1}, "Cr 3d": {"electrons_per_atom": 5.2, "centre_eV": -1.9, "lower_mark_eV": -3.9, "upper_mark_eV": -0.8}, "Ru 4d": {"electrons_per_atom": 7.2, "centre_eV": -3.48, "lower_mark_eV": -5.0, "upper_mark_eV": -1.6}}, "states_at_the_fermi_level_per_eV_per_atom": 0.48, "mean_states_per_eV_per_atom_in_ranges_from_the_fermi_level": {"−1.5 to 0 eV": 0.62, "−0.3 to 0 eV": 0.45, "0 to 0.3 eV": 0.68, "0 to 1.5 eV": 1.35}, "shares_at_the_fermi_level_percent": {"Nb 4d": 53, "Ru 4d": 27, "Cr 3d": 11, "the rest": 9}, "states_at_the_fermi_level_per_eV_per_atom_of_its_element": {"Nb 4d": 0.5, "Cr 3d": 0.31, "Ru 4d": 0.39}}, "structure": {"cell": {"a": 4.422, "b": 13.256, "c": 6.294}, "sites": [["Nb", "4k", 0, 0, 0.2433], ["Nb", "8n", 0, 0.3302, 0.2403], ["Cr", "4i", 0, 0.1658, 0], ["Ru", "2b", 0.5, 0, 0], ["Ru", "2c", 0.5, 0, 0.5], ["Ru", "4j", 0, 0.1655, 0.5]], "relaxed_in": "r²SCAN", "starting_structure": "a calculated one from the Alexandria database"}, "ground_state": {"method": "r²SCAN", "program": "our DFT code", "energy_above_hull_meV_per_atom": 42, "magnetic_order": "none"}, "notes_on_the_results": {"notes": ["Within 1.5 eV of the Fermi level the density of states, per eV and atom and averaged over about 0.1 eV, is highest (1.82) at the upper end of that range. Within 1.5 eV of the Fermi level it is lowest (0.27) at −0.50 eV."]}, "run_times": {"this_property": ["Our DFT code, r²SCAN single point with density of states (12 atoms, 486 k-points, 2,816-point k-mesh for the density of states): 56 s on 16 vCPUs (AMD EPYC)."]}}